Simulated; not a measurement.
{"formula": "Rb2YNp3O12", "space_group": "P-1", "property": "Mössbauer parameters", "of": {"nucleus": "237Np"}, "method": {"name": "r²SCAN", "program": "dft", "known_error": "In our tests its isomer shifts missed 6 measured ones by 6 mm/s on average, of a range of 92."}, "notes": ["The parameters are for atoms at rest. They are calculated with harder PAW data than usual. Velocities are for the γ ray of 59.54 keV. They are calculated without the U, on the structure and in the magnetic order that r²SCAN+U gave. The coupling is eQVzz, for the ground level's tabulated quadrupole moment Q of +3886 mb (Stone, IAEA, INDC(NDS)-0833, 2021). A site's number counts its element's sites in the structure's order.", "The isomer shift is against NpAl₂, from the density at the nucleus by a straight line that is fitted to the measured shifts of 6 sites. So few sites, of which only one is in a metal, make the known error itself unsure. The one of Np(VI) was missed by 16 mm/s when it was left out of the fit. We haven't compared this nucleus's calculated couplings with measured ones.", "Spin–orbit coupling is left out, which can move the gradients at and beside Np. In our tests it moved some heavy elements' by next to nothing, and Bi's in Bi₂Se₃ by over half.", "The gradients are those of the magnetic state, whose order, uneven filling of the orbitals or slight distortion can give a site a gradient or an asymmetry that the structure's symmetry forbids.", "The remaining notes are on the crystal's structure and ground state.", "The ground state's moments on neptunium are the spins alone, without the orbital moments that spin–orbit coupling brings. The real moments on neptunium, and their order, may be quite different, or they may vanish.", "With spin–orbit coupling a gap in r²SCAN+U is usually too narrow, so it needn't be nearer the real one than the gap without.", "r²SCAN+U can choose the wrong magnetic order, or give one to a crystal that really has none.", "With a U, an order of the f orbitals can distort a crystal far more than it really does."], "caution": "The crystal's structure or ground state is in some doubt; see the notes after the results.", "values": {"sites": {"Np1": {"isomer_shift_mm_per_s": -83, "quadrupole_coupling_mm_per_s": null}, "Np2": {"isomer_shift_mm_per_s": -59, "quadrupole_coupling_mm_per_s": null}, "Np3": {"isomer_shift_mm_per_s": -61, "quadrupole_coupling_mm_per_s": null}}, "mean_isomer_shift_mm_per_s": -67}, "structure": {"cell": {"a": 7.692, "b": 7.767, "c": 7.786, "alpha": 61.62, "beta": 62.35, "gamma": 61.89}, "sites": [["Rb", "2i", 0.4746, 0.344, 0.336], ["Y", "1a", 0, 0, 0], ["Np", "1b", 0, 0, 0.5], ["Np", "1c", 0, 0.5, 0], ["Np", "1d", 0.5, 0, 0], ["O", "2i", 0.07, 0.7073, 0.6654], ["O", "2i", 0.0797, 0.6635, 0.0565], ["O", "2i", 0.0837, 0.0507, 0.6642], ["O", "2i", 0.3011, 0.3253, 0.9243], ["O", "2i", 0.3169, 0.9341, 0.3035], ["O", "2i", 0.3392, 0.9253, 0.9321]], "relaxed_in": "r²SCAN+U (U = 1 eV on Np)", "starting_structure": "a calculated one from the Alexandria database"}, "ground_state": {"method": "r²SCAN+U", "program": "dft", "energy_above_hull_meV_per_atom": 62, "magnetic_order": "ferrimagnetic"}, "notes_on_the_results": {"notes": ["At Np1 the calculation gives a quadrupole coupling eQVzz of −88.05 mm/s, from Vzz = −45.0 at 87° to its shortest bond (to O) and η = 0.50, with Vzz in 10²¹ V/m².", "At Np2 the calculation gives a quadrupole coupling eQVzz of ±51.11 mm/s, from Vzz = ±26.1 and η = 0.98, with Vzz in 10²¹ V/m².", "At Np3 the calculation gives a quadrupole coupling eQVzz of +60.30 mm/s, from Vzz = +30.8 towards a neighbouring O and η = 0.37, with Vzz in 10²¹ V/m².", "No quadrupole coupling is given as a value, since the f shell may be partly filled, and this calculation can't be relied on for which of its orbitals are filled.", "No hyperfine field is given, since at Np it usually comes mostly from the 5f electrons' orbital moment, which needs spin–orbit coupling.", "The remaining notes are on the crystal's structure and ground state.", "The crystal's relaxation moved far from the starting structure.", "The crystal's relaxation began in space group R-3m with 18 atoms in the primitive cell, and didn't keep that symmetry.", "Its opposed Np moments are equal, as in an antiferromagnet, and it counts as ferrimagnetic only because no symmetry relates their sites.", "The electrons with a U may settle in several states, and this is the lowest that a search found in this cell."]}, "run_times": {"this_property": ["r²SCAN single point, 2 runs (18 atoms, spin-polarised): 25 s (3×3×3 k-mesh) and 55 s (5×5×5 k-mesh) on 16 vCPUs.", "r²SCAN single point with electric field gradients (18 atoms, 5×5×5 k-mesh, spin-polarised, 800 eV cutoff): 5.2 min on 16 vCPUs (Intel Xeon).", "Together these used 1.8 vCPU-hours."]}}